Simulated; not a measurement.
{"formula": "Ca2LaAgS4", "space_group": "P2/m", "property": "spin–orbit splittings at the band edges", "method": {"name": "r²SCAN with spin–orbit coupling", "program": "dft", "known_error": "In our tests on 11 semiconductors with no atom heavier than tellurium, r²SCAN's split-off energies were typically 5% under the measured ones (in Carrier and Wei, arXiv:cond-mat/0403409), while its gaps are usually too narrow, and its spin splittings have had only one test against measurement (Sakano et al., arXiv:1205.3005)."}, "notes": ["The bands, and so the gap, were made self-consistent with spin–orbit coupling, with no atom moved.", "The crystal has an inversion, which with time reversal keeps every level twofold, so no band's spins are split.", "Coordinates of k are in the reciprocal axes of the conventional cell.", "The remaining notes are on the crystal's structure and ground state.", "r²SCAN puts Cu's and Ag's filled d levels too high, so such a compound's gap is typically 0.6 to 1.1 eV too narrow, and can close."], "values": {"r²SCAN_gap_without_the_coupling_eV": 1.56, "r²SCAN_gap_with_the_coupling_eV": 1.55, "valence_top_at": "zone-boundary point k = (0.5, 0, 0)", "conduction_bottom_at": "Γ", "valence_spin_splitting_meV": 0, "valence_spin_splitting_coefficient_α_eV_Å": 0, "conduction_spin_splitting_meV": 0, "conduction_spin_splitting_coefficient_α_eV_Å": 0}, "structure": {"cell": {"a": 6.871, "b": 4.11, "c": 7.081, "beta": 109.26}, "sites": [["Ag", "1a", 0, 0, 0], ["Ca", "1f", 0, 0.5, 0.5], ["Ca", "1g", 0.5, 0, 0.5], ["La", "1e", 0.5, 0.5, 0], ["S", "2m", 0.2494, 0, 0.7441], ["S", "2n", 0.253, 0.5, 0.2553]], "relaxed_in": "r²SCAN", "starting_structure": "a calculated one from the Alexandria database"}, "ground_state": {"method": "r²SCAN", "program": "dft", "energy_above_hull_meV_per_atom": 80, "magnetic_order": "none"}, "notes_on_the_results": {"notes": ["Without the coupling, neither edge is a threefold level that lies clear of the other bands, so no split-off energy is given."]}, "run_times": {"this_property": ["r²SCAN+SOC single point with band energies (8 atoms, 54 k-points, with a search for the band edges over many further k-points): 15 s on 16 vCPUs (Intel Xeon)."]}}